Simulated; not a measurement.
{"formula": "Zr2V3Co", "space_group": "R-3m", "property": "relaxed structure and formation energy", "method": {"name": "r²SCAN", "program": "dft", "known_error": "On alloys and other crystals with few anions or none in our tests, it missed measured formation enthalpies by 0.05 eV per atom and volumes by 1.5% on average. Its competing phases and elements may have used any of our builds. Put on one zero, their energies agreed within 0.13 meV per atom in nine of ten, but about one magnetic run in fifty ended in another state."}, "notes": ["A learned potential took the relaxation's first steps, and DFT finished it. No distortion of lower symmetry was looked for, except any that an order of spins or orbitals brings, so the crystal may be unstable against one.", "The hull is built from a list of measured and predicted phases of these elements, in the same method. Most of those were relaxed by a learned potential and then loosely by DFT, which in a few left the potential's cell as it was.", "In our tests the cohesive energies of 22 transition metals missed by 0.4 eV per atom on average, and a compound carries its elements' errors in proportion.", "The states at the Fermi level are averaged over about 0.1 eV.", "The formation energy is relative to ω-Zr (lower in r²SCAN than its usual form), bcc V and ferromagnetic fcc Co (lower in r²SCAN than its usual form).", "Our list of phases has no other structure of this formula, so none was compared.", "r²SCAN puts the magnetic metals Cr, Fe and Co too low in energy beside many of their compounds, so one that has been made can seem unstable, most of all where that element is among its competing phases. In our tests, the formation energies of CoSb, Co₂P, Zr₂Co, HfCo₂, FeGe, FeSi and Cr₃Si lay about 0.1 to 0.2 eV per atom above measured ones, but those of Pt's alloys with Cr or Fe (CrPt₃, FePt, FePt₃ and Fe₃Pt) lay about as far below."], "caution": "Some of these results are doubtful; see the notes after them.", "values": {"formation_energy_eV_per_atom": -0.095, "energy_above_hull_meV_per_atom": 12, "cohesive_energy_eV_per_atom": 5.12, "band_gap_eV": 0.0, "states_at_fermi_level_per_eV_per_atom": 0.6, "unenhanced_sommerfeld_coefficient_mJ_per_K2_per_mol_of_atoms": 1.42, "density_g_per_cm3": 6.91, "volume_Å3_per_atom": 15.8, "magnetic_order": "none", "list_of_orders": [{"order": "parallel spins on Co (0.4 μB on Co)", "energy_meV_per_magnetic_atom": -0.6}, {"order": "parallel spins on Co (0.3 μB on Co)", "energy_meV_per_magnetic_atom": -0.1}, {"order": "no moments", "energy_meV_per_magnetic_atom": 0}], "dimensions_of_bonding": 3, "is_polar": false, "nearest_neighbours_Å": {"V–Co": 2.55, "Zr–V": 2.97}, "neighbours": {"Zr": "9 V (3 at 2.97 and 6 at 3.01 Å), 3 Co at 3.01 Å and 4 Zr at 3.13 Å", "V": "2 Co at 2.55 Å, 4 V at 2.57 Å and 6 Zr (2 at 2.97 and 4 at 3.01 Å) [icosahedron]", "Co": "6 V at 2.55 Å and 6 Zr at 3.01 Å [icosahedron]"}, "lowest_mixture_of_other_formulas": [{"formula": "V3Co", "space_group": "Pm-3n", "share_of_atoms": 0.667, "formation_energy_eV_per_atom": -0.16, "structure_is_from": "the Materials Project"}, {"formula": "Zr", "share_of_atoms": 0.333}], "energy_above_that_mixture_meV_per_atom": 12}, "structure": {"cell": {"a": 5.139, "c": 12.432}, "sites": [["Zr", "6c", 0, 0, 0.374], ["V", "9d", 0.5, 0, 0.5], ["Co", "3a", 0, 0, 0]], "relaxed_in": "r²SCAN", "before_relaxation": {"source": "a calculated one from the Alexandria database", "space_group": "R-3m", "cell": {"a": 5.146, "c": 12.55}, "sites": [["Zr", "6c", 0, 0, 0.3739], ["V", "9d", 0.5, 0, 0.5], ["Co", "3a", 0, 0, 0]]}}, "notes_on_the_results": {"notes": ["The relaxed crystal is itself among the listed phases, one built by analogy with a form of Zr₂V₃Fe.", "This is the lowest state found from seven collinear starts. The list's distances and energies, per Co, are from rougher runs with fewer k-points, on the structure relaxed from parallel spins. The differences below zero are too small for those runs to tell, and the lowest had no final run."]}, "run_times": {"relaxation_and_ground_state": ["The learned potential PET-OMat, first guess at the structure, which DFT may not use (6 atoms): 9 s on 4 vCPUs (AMD EPYC).", "r²SCAN single point, 14 runs: from 6 s (6 atoms, 7×7×7 k-mesh, light settings) to 42 s (6 atoms, 1,024 k-points, spin-polarised) on 4 vCPUs (AMD EPYC), summing to 4.0 min.", "r²SCAN single point, 5 runs (12 atoms, spin-polarised, light settings): from 17 s to 58 s (both of those: 216 k-points) on 16 vCPUs (AMD EPYC), summing to 2.4 min.", "r²SCAN relaxation (6 atoms, 432 k-points, 6 steps): 11 s on 4 vCPUs (AMD EPYC).", "r²SCAN single point with band energies (6 atoms, 8×8×8 k-mesh, bands at 247 k-points): 15 s on 4 vCPUs (AMD EPYC).", "Together these used 57 vCPU-minutes."]}}